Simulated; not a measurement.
{"formula": "CsHgTe", "space_group": "Immm", "property": "Bader charges", "method": {"name": "r²SCAN+rVV10, with Bader's analysis of the density", "program": "our DFT code", "known_error": "In our tests on over 100 crystals, our DFT code's and VASP's mean charges of an element differed by 0.01 e in the median, and by about 0.3 e at most, in perchlorates, where our DFT code's match a calculation with all the electrons."}, "notes": ["A Bader charge is not an oxidation state: in a salt it's usually smaller, and in an alloy it also counts how the atoms share the space.", "Our own script averages the atoms' charges, and gives any maximum of the density on a bond between two like atoms of a non-metal or metalloid to those atoms.", "The values leave out spin–orbit coupling.", "The remaining notes are on the crystal's structure and ground state.", "Without spin–orbit coupling, a narrow gap in r²SCAN+rVV10 of a compound of Sb, Te, Hg or Tl can be too wide as well as too narrow."], "structure": {"cell": {"a": 4.674, "b": 9.741, "c": 10.523}, "sites": [["Cs", "4g", 0, 0.2195, 0], ["Hg", "4i", 0, 0, 0.3702], ["Te", "4j", 0.5, 0, 0.2147]], "relaxed_in": "r²SCAN+rVV10", "starting_structure": "a calculated one from the Open Quantum Materials Database"}, "values": {"mean_charges_e": {"Cs": 0.76, "Hg": -0.03, "Te": -0.73}, "mean_basin_volumes_Å3": {"Cs": 38.3, "Hg": 32.4, "Te": 49.2}}, "ground_state": {"method": "r²SCAN+rVV10", "program": "our DFT code", "energy_above_hull_meV_per_atom": 20, "magnetic_order": "none"}, "run_times": {"this_property": ["Our DFT code, r²SCAN+rVV10 single point with Bader charges (6 atoms, 160 k-points): 28 s on 4 vCPUs (Intel Xeon)."]}}